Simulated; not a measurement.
{"formula": "Ag2CdGeS4", "space_group": "I-42m", "property": "lattice thermal conductivity", "of": {"temperature_K": 600}, "method": {"name": "the phonons' Boltzmann equation with three-phonon, four-phonon and isotope scattering, and wave-like tunnelling between branches, on forces from r²SCAN", "program": "The DFT code, phono3py 4.13 and FourPhonon 1.3, with our own scripts for the force constants", "known_error": "In our tests near 300 K, some in PBEsol, crystals that were too anharmonic for this method or had imaginary modes came out at 0.3 to 4 times the measured value."}, "notes": ["The crystal is taken as perfectly ordered, and any mixing of its elements on one kind of site, as in a solid solution, would usually lower the conductivity, and greatly if their masses differ widely.", "Wavevectors q are in the reciprocal axes of the conventional cell.", "The remaining notes are on the crystal's structure and ground state.", "r²SCAN puts Cu's and Ag's filled d levels too high, so such a compound's gap is typically 0.6 to 1.1 eV too narrow, and can close."], "caution": "Some of these results are doubtful; see the notes after them.", "values": {"conductivity_W_per_m_K": null}, "structure": {"cell": {"a": 5.608, "c": 11.711}, "sites": [["Ag", "4d", 0, 0.5, 0.25], ["Cd", "2a", 0, 0, 0], ["Ge", "2b", 0, 0, 0.5], ["S", "8i", 0.2248, 0.2248, 0.3847]], "relaxed_in": "r²SCAN", "starting_structure": "a calculated one from the Alexandria database"}, "ground_state": {"method": "r²SCAN", "program": "dft", "energy_above_hull_meV_per_atom": 15, "magnetic_order": "none"}, "notes_on_the_results": {"notes": ["The conductivity isn't settled at 600 K, since in displacements as large as thermal motion's the cubic forces are 31.7% of the harmonic ones, and we trust this perturbation theory only up to 30%. The fitted force constants give no imaginary phonon.", "Its phonons' widths are on average 14.8% of their frequencies, where we trust this perturbation theory only up to 8%. Without four-phonon scattering, whose calculated rates are unsure once they are so high, the mean width would be 7.9%. The solution itself came to 0.41 W/(m K), as a mean over directions. That and the figures below may be far off, and count as no values. In our tests, crystals that were too anharmonic mostly came out at 0.4 to 0.9 times their measured conductivities, but CuI at 4 times. The force constants were fitted to the forces in 140 randomly displaced supercells, with Born charges found by perturbation theory with r²SCAN.", "By direction, the solution came to 0.44 W/(m K) in the plane of a and b, and 0.33 along c.", "The heat capacity is 1.76 MJ/(m³ K). In displacements as large as classical thermal motion's, the cubic forces are 32% of the harmonic ones. The strongest bonds set that figure, which says little of a loosely held atom. Over all the modes, most of which carry little heat, the phonons' widths are on average 14.8% of their frequencies, and would be 7.9% without four-phonon scattering. Four-phonon collisions make 48% of the scattering of those that carry the heat.", "Half of the heat is carried by phonons below 29 cm⁻¹, and nine tenths below 139, in a spectrum that reaches 394 and whose widest gap runs from 282 to 346. Half is carried by free paths of over 2.8 nm, in modes that hold 0.80% of the heat capacity. Half is carried by phonons that are faster than 1.4 km/s, and half by those that live longer than 1.8 ps. These medians follow whichever modes still carry the heat, so more scattering can raise them.", "By frequency, in steps of 50 cm⁻¹ from zero, the shares of the heat are 68, 21, 3, 0, 3 and 1%, with 4% above 300. By branch, counted from the lowest at each wavevector, the first 6 carry 17, 28, 16, 2, 4 and 3%, and the other 18 together 30%.", "These are the 8 modes with the largest shares of the heat on this mesh of 1,210 wavevectors, each with its number of equivalent wavevectors, its frequency, speed and lifetime, and their joint share: branch 2 at q = (1/11, 0, 0), ×4, 11 cm⁻¹, 2.0 km/s, 21 ps, 6.1%; branch 3 at q = (0, 0, 1/5), ×2, 23 cm⁻¹, 3.9 km/s, 7.3 ps, 4.2%; branch 3 at q = (1/11, 0, 0), ×4, 21 cm⁻¹, 3.6 km/s, 4.5 ps, 4.2%; branch 1 at q = (1/11, 0, 1/5), ×8, 11 cm⁻¹, 1.3 km/s, 16 ps, 3.5%; branch 1 at q = (1/11, 0, 0), ×4, 10 cm⁻¹, 1.6 km/s, 14 ps, 2.6%; branch 2 at q = (1/11, 0, 1/5), ×8, 17 cm⁻¹, 1.8 km/s, 6.1 ps, 2.5%; branch 3 at q = (1/11, 0, 1/5), ×8, 31 cm⁻¹, 3.1 km/s, 2.0 ps, 2.4%; branch 2 at q = (1/11, 1/11, 0), ×4, 18 cm⁻¹, 2.2 km/s, 7.7 ps, 2.3%. The modes nearest Γ also stand for the longer waves that the mesh misses, so their shares, and those of the lowest frequencies, depend on the mesh. The four-phonon rates are sampled at random, so the lifetime and share of a mode that is scattered mostly that way can be far off.", "It would be 57% higher without four-phonon scattering, the same with one isotope of each element, and the same by relaxation times, which treat every collision as resisting the flow. Tunnelling between modes gives 53% of it, or 0.22 W/(m K), which is left out of the shares of the heat above. Tunnelling isn't calculated again for any figure in grains, with one isotope or without four-phonon scattering. Our own correction for the longest sound waves, which phono3py's mesh samples poorly, gives 7% of the conductivity. In grains of 100 nm, whose walls scatter every phonon, it is 0.39 W/(m K), or 95% as much.", "At 600 K its phonons are strongly damped. Heat then also shifts their frequencies, which is left out, and can change the value by a third or more.", "A separate calculation of its harmonic spectrum, by frozen waves, found no imaginary mode at its own wavevectors.", "The remaining notes are on the crystal's structure and ground state.", "The crystal lies 15 meV per atom above another structure of this formula, one from the Materials Project in space group Pna2_1."]}, "run_times": {"this_property": ["Drawing of randomly displaced supercells: 2 s on 4 vCPUs (AMD EPYC).", "r²SCAN single point, 82 runs: from 11 s (24 atoms, 32 k-points) to 38 s (32 atoms, 12 k-points) on 16 vCPUs, summing to 26 min.", "r²SCAN single point, 62 runs: from 11 s (24 atoms, 9 k-points) to 80 s (40 atoms, 6 k-points) on 4 vCPUs, summing to 35 min.", "r²SCAN DFPT permittivity and Born charges with their ground state (8 atoms, 147 k-points, 600-point k-mesh for the field's response in a reduced basis): 3.5 min on 16 vCPUs (AMD EPYC).", "phono3py and FourPhonon, phonon Boltzmann transport with three-phonon scattering and randomly sampled four-phonon processes, after a fit of force constants to given forces (8 atoms, 1,210 three-phonon q-points): 2.7 min on 16 vCPUs (AMD EPYC).", "Together these used 11 vCPU-hours."]}}